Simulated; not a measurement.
{"material": "amorphous Hf₅₅La₃₉Ti₆ oxide", "family": "amorphous high-κ oxides", "design": {"base": "Hf", "second": "La", "second_percent": 39, "third": "Ti", "third_percent": 6, "fourth": null, "fourth_percent": 0, "nitrogen": 0}, "nominal_atomic_percent": {"Hf": 19.61, "La": 13.9, "O": 64.35, "Ti": 2.14}, "method": "One cell of this glass, which learned potentials quenched from the melt and DFT then relaxed. One cell's values scatter about the glass's. Springs kept the hot anions from pairing. So fast a quench leaves more disorder than a real glass has, and the composition may really crystallise or unmix. VASP then calculated the cells in r²SCAN+rVV10 at one k-point, without spin. A cell counts as relaxed if no force is over 0.15 eV/Å. A learned potential proposes how the ions follow a strain or a field, and directions in which it slides are pinned. That can leave one cell's modulus a fifth too high. The moduli are Voigt's averages, an upper bound. Neighbours are counted within 1.32 times the cation's usual distance to its three nearest anions, and their means are over the cations. The mean bond length averages each kind of bond's median. The formation energy is from the elements' crystals and molecules, whose runs had their own cutoff and k-meshes, with no correction. The electrons' responses are plain r²SCAN's. The spectrum is of independent electrons on a finer mesh, with the empty bands raised by HSE06's shift. Tauc's line is fitted where α is 30,000 to 200,000 per cm, and no gap is given where it ends well below the cells' lowest transitions. The index is at 633 nm, from ε∞ in a finite field, with that spectrum's dispersion.", "check_against_measurements": {"summary": "Against measurements on dense films and bulk glasses of oxides and oxynitrides, this method's mean error, and its root-mean-square error in a change, were: density 1% low and 5% (45 cases); Young's modulus 18% low and 21% (29 cases); index 1% high and 3% (34 cases); dielectric constant κ 3% low and 37% (76 cases); Tauc gap 13% low and 23% (31 cases, and 1 with no value). Over amorphous materials of all sorts, they were 1% high and 2% for 50 bond lengths, and 1% high and 13% for 53 coordination numbers. No formation energy or thermal conductivity was compared.", "properties": {"density": {"bar": "met", "least_change_taken_as_resolved": "12%"}, "Young's modulus": {"bar": "missed, with an error in a change of 21% (23% among films), against a bar of 11% and 64% for predicting no change", "least_change_taken_as_resolved": "26%"}, "refractive index": {"bar": "missed, with an error in a change of 4.1% among films, against a bar of 3.5% and 19% for predicting no change", "least_change_taken_as_resolved": "7%"}, "dielectric constant κ": {"bar": "missed, with an error in a change of 37% (45% among films), against a bar of 15% and 90% for predicting no change", "least_change_taken_as_resolved": "57%"}, "Tauc gap": {"bar": "missed, with an error in a change of 23%, against a bar of 9% and 39% for predicting no change", "least_change_taken_as_resolved": "26%"}, "mean bond length": {"bar": "missed, with an error in a change of 2.7% among films, against a bar of 2% and 22% for predicting no change", "least_change_taken_as_resolved": "4%"}, "mean coordination number": {"bar": "missed, with an error in a change of 13% (15% among films), against a bar of 10% and 69% for predicting no change", "least_change_taken_as_resolved": "17%"}}}, "known_limit": "In the comparison with measurements, five of nine films with much La or Zr had a calculated κ of 1.6 to 1.8 times the measured one, though two of LaLuO₃ had a third too little. So a rise in κ that comes from adding either may not be real.", "atoms_in_the_cell": {"Hf": 19, "La": 14, "O": 65, "Ti": 3}, "density_g_per_cm3": 7.749, "youngs_modulus_gpa": 101.715, "mean_coordination": 6.639, "mean_bond_length_angstrom": 2.269, "formation_energy_ev_per_atom": -3.748, "bulk_modulus_gpa": 108.73, "shear_modulus_gpa": 37.838, "failures": [], "structure_from_the_learned_potential": {"cubic_cell_side_angstrom": 11.207, "positions_angstrom": {"Hf": [[0.772, 6.355, 10.51], [2.383, 4.612, 5.128], [1.705, 3.738, 8.577], [1.274, 1.935, 3.294], [8.646, 1.449, 0.049], [8.036, 4.284, 5.463], [8.247, 6.915, 0.205], [2.976, 11.205, 5.569], [6.309, 8.509, 9.047], [10.008, 8.694, 8.83], [5.0, 1.583, 0.613], [10.804, 1.189, 9.058], [1.822, 2.034, 0.113], [2.779, 4.588, 1.773], [5.276, 3.227, 6.947], [6.699, 4.287, 1.25], [3.006, 10.322, 2.488], [11.006, 2.635, 6.073], [4.729, 2.36, 4.089]], "La": [[5.15, 6.75, 3.488], [10.726, 10.025, 1.113], [7.994, 0.47, 7.461], [9.149, 4.623, 8.858], [2.936, 7.926, 7.529], [4.734, 5.111, 9.964], [3.601, 8.257, 0.126], [1.176, 7.578, 3.298], [6.752, 9.895, 1.392], [11.044, 9.993, 5.766], [8.231, 1.513, 3.63], [10.228, 4.301, 2.219], [4.376, 0.187, 8.529], [8.821, 7.671, 3.718]], "O": [[5.838, 2.751, 2.391], [5.948, 0.347, 3.566], [6.887, 8.185, 7.046], [4.496, 10.767, 1.2], [3.588, 1.118, 10.488], [8.301, 3.989, 3.535], [2.143, 4.079, 10.599], [1.571, 0.6, 1.679], [4.592, 7.078, 5.787], [7.15, 6.141, 5.05], [8.388, 3.143, 0.975], [8.779, 0.135, 1.575], [10.491, 6.43, 2.802], [1.126, 1.096, 5.189], [10.61, 9.366, 3.406], [6.764, 0.703, 0.044], [10.085, 10.615, 9.788], [6.044, 8.068, 11.137], [2.38, 10.372, 7.244], [8.867, 1.938, 9.291], [5.755, 3.249, 10.953], [9.868, 4.851, 6.298], [0.555, 5.406, 8.706], [10.884, 3.11, 8.124], [6.806, 4.659, 7.227], [2.932, 3.301, 3.531], [4.014, 8.477, 2.518], [10.614, 0.787, 7.086], [4.81, 10.251, 5.875], [4.4, 4.214, 5.27], [7.176, 5.35, 10.617], [6.608, 8.794, 3.64], [9.367, 9.669, 7.26], [6.473, 2.752, 5.214], [1.615, 6.229, 6.096], [4.674, 5.31, 1.318], [2.823, 5.829, 3.463], [3.322, 0.837, 3.62], [4.254, 9.121, 9.21], [8.994, 2.438, 5.809], [5.302, 6.728, 8.403], [2.217, 9.715, 4.357], [1.726, 9.161, 1.444], [7.879, 10.868, 5.225], [3.796, 3.911, 8.213], [10.485, 1.83, 3.26], [1.535, 1.778, 9.251], [10.542, 7.544, 5.372], [9.94, 5.716, 11.026], [1.734, 3.389, 6.613], [0.015, 8.163, 10.503], [2.667, 6.836, 9.757], [1.678, 6.204, 1.108], [0.586, 3.762, 4.395], [6.52, 10.424, 8.749], [0.501, 8.201, 7.633], [9.612, 6.758, 8.083], [10.845, 1.643, 11.13], [7.398, 6.102, 1.939], [3.442, 2.71, 1.203], [6.036, 1.785, 8.001], [4.089, 1.676, 6.049], [8.237, 8.162, 9.779], [8.709, 8.492, 1.392], [1.07, 3.327, 1.67]], "Ti": [[6.253, 10.221, 4.752], [10.974, 6.548, 6.773], [6.131, 6.645, 6.645]]}}, "structure_relaxed_by_dft": {"cubic_cell_side_angstrom": 11.179, "positions_angstrom": {"Hf": [[0.766, 6.315, 10.484], [2.374, 4.6, 5.12], [1.692, 3.732, 8.555], [1.267, 1.929, 3.288], [8.611, 1.417, 0.019], [8.013, 4.266, 5.451], [8.209, 6.902, 0.209], [2.953, 0.02, 5.574], [6.299, 8.49, 9.028], [9.986, 8.674, 8.806], [4.976, 1.567, 0.642], [10.786, 1.185, 9.025], [1.812, 2.022, 0.109], [2.771, 4.581, 1.779], [5.261, 3.239, 6.932], [6.682, 4.264, 1.234], [3.004, 10.285, 2.508], [10.96, 2.656, 6.059], [4.712, 2.357, 4.09]], "La": [[5.146, 6.713, 3.483], [10.696, 10.006, 1.119], [7.974, 0.486, 7.413], [9.09, 4.612, 8.838], [2.938, 7.92, 7.515], [4.709, 5.103, 9.949], [3.578, 8.231, 0.136], [1.176, 7.545, 3.307], [6.727, 9.867, 1.401], [10.991, 9.967, 5.718], [8.185, 1.525, 3.591], [10.192, 4.278, 2.178], [4.374, 0.197, 8.527], [8.793, 7.637, 3.702]], "O": [[5.826, 2.732, 2.392], [5.953, 0.31, 3.508], [6.89, 8.167, 7.037], [4.468, 10.724, 1.19], [3.561, 1.107, 10.487], [8.28, 3.982, 3.521], [2.098, 4.088, 10.574], [1.579, 0.595, 1.683], [4.591, 7.077, 5.782], [7.13, 6.123, 5.032], [8.36, 3.104, 0.968], [8.736, 0.129, 1.567], [10.458, 6.404, 2.774], [1.141, 1.101, 5.186], [10.576, 9.352, 3.401], [6.725, 0.698, 0.029], [10.04, 10.589, 9.776], [6.045, 8.017, 11.116], [2.397, 10.355, 7.257], [8.838, 1.936, 9.245], [5.722, 3.229, 10.925], [9.862, 4.808, 6.28], [0.554, 5.42, 8.65], [10.853, 3.107, 8.131], [6.81, 4.654, 7.221], [2.926, 3.284, 3.534], [4.007, 8.451, 2.525], [10.586, 0.798, 7.059], [4.828, 10.28, 5.869], [4.399, 4.224, 5.246], [7.162, 5.318, 10.578], [6.59, 8.751, 3.626], [9.334, 9.66, 7.249], [6.455, 2.752, 5.2], [1.627, 6.226, 6.076], [4.666, 5.299, 1.331], [2.813, 5.81, 3.464], [3.338, 0.827, 3.622], [4.261, 9.101, 9.197], [8.948, 2.424, 5.806], [5.303, 6.714, 8.391], [2.207, 9.682, 4.377], [1.723, 9.141, 1.452], [7.895, 10.823, 5.169], [3.774, 3.924, 8.186], [10.457, 1.812, 3.269], [1.545, 1.774, 9.215], [10.52, 7.51, 5.339], [9.911, 5.684, 10.986], [1.72, 3.375, 6.593], [0.03, 8.135, 10.466], [2.665, 6.808, 9.722], [1.689, 6.205, 1.107], [0.584, 3.757, 4.373], [6.53, 10.399, 8.719], [0.489, 8.198, 7.597], [9.57, 6.748, 8.036], [10.822, 1.63, 11.098], [7.384, 6.076, 1.938], [3.43, 2.721, 1.195], [6.02, 1.799, 7.982], [4.068, 1.699, 6.044], [8.222, 8.131, 9.748], [8.695, 8.472, 1.38], [1.069, 3.317, 1.673]], "Ti": [[6.253, 10.187, 4.732], [10.959, 6.532, 6.763], [6.127, 6.635, 6.638]]}}, "run_times": ["melt and quench on the learned potential PET-MAD-S 1.6 (with VASP's single points, to correct its pressure), 6 runs (98 to 101 atoms): 5,524 to 7,568 s each on 4 vCPUs (AMD EPYC).", "r²SCAN+rVV10 relaxation in VASP, 6 runs (98 to 101 atoms): 550 to 1,043 s each on 16 vCPUs (AMD EPYC, Intel Xeon).", "r²SCAN response to a field in VASP, 4 runs (98 to 101 atoms): 1,233 to 2,279 s each on 16 vCPUs (AMD EPYC, Intel Xeon).", "r²SCAN+rVV10 force constants in VASP, 4 runs (98 to 101 atoms): 999 to 1,379 s each on 16 vCPUs (AMD EPYC, Intel Xeon).", "r²SCAN+rVV10 elastic constants in VASP, 6 runs (98 to 101 atoms): 1,649 to 2,987 s each on 16 vCPUs (AMD EPYC, Intel Xeon).", "HSE06 levels in VASP, 4 runs (98 to 101 atoms): 415 to 613 s each on 16 vCPUs (AMD EPYC, Intel Xeon).", "r²SCAN optical spectrum in VASP, 4 runs (98 to 101 atoms): 654 to 1,515 s each on 16 vCPUs (AMD EPYC, Intel Xeon)."]}